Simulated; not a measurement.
{"formula": "K5NaO2Cl2", "space_group": "Amm2", "property": "electric field gradients and quadrupole couplings", "method": {"name": "r²SCAN+rVV10", "program": "dft", "known_error": "In our tests on 74 crystals, 83 quadrupole couplings of various elements lay typically 10% from the measured ones, and within 25% four times in five, though small ones can be far off."}, "notes": ["The gradients are for atoms at rest. Vzz is the tensor's principal value of largest size. A coupling is the size of eQVzz/h, for the isotope's tabulated quadrupole moment Q (Stone, IAEA, INDC(NDS)-0833, 2021). A site's number counts its element's sites in the structure's order.", "The remaining notes are on the crystal's structure and ground state.", "The gap in r²SCAN+rVV10 is typically 20 to 30% too narrow, by our tests."], "values": {"sites": {"K1": {"Vzz_1e21_V_per_m2": -7.89, "asymmetry": 0.18, "isotope": "39K", "quadrupole_coupling_size_MHz": 11.5, "highest_NQR_line_MHz": 5.78}, "K2": {"Vzz_1e21_V_per_m2": -8.43, "asymmetry": 0.2, "isotope": "39K", "quadrupole_coupling_size_MHz": 12.3, "highest_NQR_line_MHz": 6.19}, "K3": {"Vzz_1e21_V_per_m2": -8.57, "asymmetry": 0.02, "isotope": "39K", "quadrupole_coupling_size_MHz": 12.5, "highest_NQR_line_MHz": 6.25}, "Na": {"Vzz_1e21_V_per_m2": -5.15, "asymmetry": 0.07, "isotope": "23Na", "quadrupole_coupling_size_MHz": 13.0, "highest_NQR_line_MHz": 6.48}, "O": {"Vzz_1e21_V_per_m2": 1.49, "asymmetry": 0.1, "isotope": "17O", "quadrupole_coupling_size_MHz": 0.925, "highest_NQR_line_MHz": 0.277}, "Cl1": {"Vzz_1e21_V_per_m2": -0.48, "asymmetry": 0.33, "Vzz_axis": "along b", "isotope": "35Cl", "quadrupole_coupling_size_MHz": 0.946, "highest_NQR_line_MHz": 0.481}, "Cl2": {"Vzz_1e21_V_per_m2": 0.97, "asymmetry": 0.24, "Vzz_axis": "along a", "isotope": "35Cl", "quadrupole_coupling_size_MHz": 1.92, "highest_NQR_line_MHz": 0.971}}}, "structure": {"cell": {"a": 5.191, "b": 9.342, "c": 10.084}, "sites": [["K", "2a", 0, 0, 0], ["K", "4d", 0, 0.1956, 0.2965], ["K", "4e", 0.5, 0.2325, 0.544], ["Na", "2a", 0, 0, 0.6073], ["O", "4d", 0, 0.2275, 0.5499], ["Cl", "2b", 0.5, 0, 0.2574], ["Cl", "2b", 0.5, 0, 0.801]], "relaxed_in": "r²SCAN+rVV10", "starting_structure": "a calculated one, made by putting other elements into a structure from the Materials Project or the Crystallography Open Database and relaxing it with the learned potential PET-OMat"}, "ground_state": {"method": "r²SCAN+rVV10", "program": "dft", "energy_above_hull_meV_per_atom": 36, "magnetic_order": "none"}, "notes_on_the_results": {"notes": ["By Löwdin's projections, Cl1's p orbital along the axis of Vzz holds 1.93 electrons, and the two across it 1.93 each on average; Cl2's p orbital along the axis of Vzz holds 1.91 electrons, and the two across it 1.92 each on average. These counts move charge from anions to cations, so they compare only between sites with like neighbours, and to about 0.03 electron. In our tests an imbalance of under 0.2 electron followed the gradient poorly."]}, "run_times": {"this_property": ["r²SCAN+rVV10 single point with electric field gradients (10 atoms, 160 k-points): 17 s on 4 vCPUs (Intel Xeon).", "r²SCAN+rVV10 single point (10 atoms, 160 k-points): 20 s on 4 vCPUs (Intel Xeon).", "Together these used 2.5 vCPU-minutes."]}}